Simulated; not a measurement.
{"material": "amorphous Sn₅₀Ga₂₉In₂₁ oxide", "family": "amorphous oxide semiconductors", "design": {"base": "Sn", "second": "In", "second_percent": 21, "third": "Ga", "third_percent": 29, "fourth": null, "fourth_percent": 0}, "nominal_atomic_percent": {"Ga": 10.55, "In": 7.64, "O": 63.64, "Sn": 18.18}, "method": "One cell of this glass, which learned potentials quenched from the melt and DFT then relaxed. One cell's values scatter about the glass's. Springs kept the hot anions from pairing. So fast a quench leaves more disorder than a real glass has, and the composition may really crystallise or unmix. VASP then calculated the cells in r²SCAN+rVV10 at one k-point, without spin. A cell counts as relaxed if no force is over 0.15 eV/Å. A learned potential proposes how the ions follow a strain or a field, and directions in which it slides are pinned. That can leave one cell's modulus a fifth too high. The moduli are Voigt's averages, an upper bound. Neighbours are counted within 1.32 times the cation's usual distance to its three nearest anions, and their means are over the cations. The mean bond length averages each kind of bond's median. The formation energy is from the elements' crystals and molecules, whose runs had their own cutoff and k-meshes, with no correction. The electrons' responses are plain r²SCAN's. The spectrum is of independent electrons on a finer mesh, with the empty bands raised by HSE06's shift. Tauc's line is fitted where α is 30,000 to 200,000 per cm, and no gap is given where it ends well below the cells' lowest transitions. The index is at 633 nm, from ε∞ in a finite field, with that spectrum's dispersion.", "check_against_measurements": {"summary": "Against measurements on dense films and bulk glasses of oxides and oxynitrides, this method's mean error, and its root-mean-square error in a change, were: density 1% low and 5% (45 cases); Young's modulus 18% low and 21% (29 cases); index 1% high and 3% (34 cases); dielectric constant κ 3% low and 37% (76 cases); Tauc gap 13% low and 23% (31 cases, and 1 with no value). Over amorphous materials of all sorts, they were 1% high and 2% for 50 bond lengths, and 1% high and 13% for 53 coordination numbers. No formation energy or thermal conductivity was compared.", "properties": {"density": {"bar": "met", "least_change_taken_as_resolved": "12%"}, "Young's modulus": {"bar": "missed, with an error in a change of 21% (23% among films), against a bar of 11% and 64% for predicting no change", "least_change_taken_as_resolved": "26%"}, "refractive index": {"bar": "missed, with an error in a change of 4.1% among films, against a bar of 3.5% and 19% for predicting no change", "least_change_taken_as_resolved": "7%"}, "dielectric constant κ": {"bar": "missed, with an error in a change of 37% (45% among films), against a bar of 15% and 90% for predicting no change", "least_change_taken_as_resolved": "57%"}, "mean bond length": {"bar": "missed, with an error in a change of 2.7% among films, against a bar of 2% and 22% for predicting no change", "least_change_taken_as_resolved": "4%"}, "mean coordination number": {"bar": "missed, with an error in a change of 13% (15% among films), against a bar of 10% and 69% for predicting no change", "least_change_taken_as_resolved": "17%"}}}, "atoms_in_the_cell": {"Ga": 10, "In": 8, "O": 63, "Sn": 18}, "density_g_per_cm3": 6.183, "youngs_modulus_gpa": 108.824, "mean_coordination": 5.306, "mean_bond_length_angstrom": 2.041, "formation_energy_ev_per_atom": -1.795, "bulk_modulus_gpa": 99.161, "shear_modulus_gpa": 41.312, "failures": [], "structure_from_the_learned_potential": {"cubic_cell_side_angstrom": 10.849, "positions_angstrom": {"Ga": [[3.009, 0.792, 2.947], [8.733, 0.67, 1.002], [7.793, 3.675, 10.667], [4.161, 5.755, 10.727], [10.756, 2.882, 1.018], [5.044, 8.009, 8.666], [6.425, 5.139, 2.463], [8.297, 9.313, 9.256], [7.083, 7.805, 6.455], [4.78, 2.887, 3.732]], "In": [[1.128, 5.669, 6.981], [4.527, 5.928, 5.327], [10.28, 8.545, 7.09], [0.147, 0.725, 4.949], [7.71, 0.345, 6.483], [5.322, 7.863, 2.116], [0.005, 0.704, 9.424], [2.24, 3.61, 9.258]], "O": [[7.746, 4.345, 3.833], [1.263, 0.153, 3.359], [6.282, 3.144, 9.679], [2.1, 5.719, 8.812], [8.971, 2.462, 0.46], [9.61, 1.245, 7.83], [4.934, 5.955, 1.51], [4.488, 9.054, 0.516], [3.492, 1.98, 4.638], [10.058, 9.653, 8.909], [7.963, 10.763, 10.395], [1.39, 8.44, 7.85], [10.792, 6.714, 0.279], [0.872, 3.549, 7.491], [6.728, 9.378, 1.811], [3.661, 2.822, 7.79], [10.591, 0.627, 0.772], [0.881, 2.898, 4.816], [6.28, 1.07, 7.649], [8.376, 7.749, 10.253], [9.686, 9.033, 1.771], [9.983, 2.931, 2.851], [2.015, 0.359, 9.001], [0.709, 2.634, 10.215], [2.397, 0.174, 1.259], [5.232, 7.887, 6.757], [5.676, 4.588, 6.526], [3.582, 9.073, 8.85], [6.546, 3.637, 1.364], [10.164, 6.156, 2.787], [1.643, 5.961, 3.802], [6.61, 9.922, 4.958], [2.804, 4.862, 5.976], [7.706, 3.199, 6.744], [2.584, 8.825, 5.53], [4.536, 7.648, 4.056], [2.569, 6.645, 0.328], [9.036, 4.088, 8.942], [1.001, 4.205, 1.844], [0.058, 6.926, 5.777], [6.334, 1.853, 4.067], [5.133, 6.373, 9.356], [10.486, 6.718, 8.411], [4.586, 0.779, 10.229], [8.393, 0.614, 2.808], [8.18, 9.147, 7.13], [5.107, 4.643, 3.766], [10.668, 9.48, 5.224], [4.205, 10.659, 6.556], [1.356, 9.11, 10.716], [8.403, 5.363, 0.221], [3.766, 3.91, 10.632], [1.541, 0.876, 6.473], [1.505, 8.248, 2.563], [7.265, 6.79, 2.297], [6.952, 6.679, 5.041], [6.385, 9.208, 9.165], [3.99, 2.25, 2.173], [6.297, 1.024, 1.287], [9.735, 4.513, 5.713], [4.41, 10.42, 3.396], [7.854, 6.36, 7.468], [9.06, 1.455, 5.264]], "Sn": [[9.682, 3.12, 7.287], [6.42, 0.006, 3.127], [8.989, 7.171, 1.375], [7.634, 4.99, 5.803], [8.798, 6.062, 9.225], [8.251, 2.446, 3.678], [5.059, 2.497, 0.462], [0.658, 9.887, 1.667], [6.045, 10.276, 0.014], [1.097, 8.001, 4.488], [0.09, 4.481, 3.829], [5.762, 2.938, 7.713], [1.237, 7.387, 9.658], [2.421, 2.764, 6.139], [1.239, 6.252, 1.787], [4.568, 9.325, 5.184], [2.496, 10.088, 7.332], [3.065, 10.22, 10.44]]}}, "structure_relaxed_by_dft": {"cubic_cell_side_angstrom": 10.853, "positions_angstrom": {"Ga": [[3.014, 0.792, 2.957], [8.745, 0.657, 1.009], [7.799, 3.675, 10.669], [4.159, 5.75, 10.73], [10.76, 2.884, 1.018], [5.046, 8.006, 8.661], [6.429, 5.138, 2.471], [8.303, 9.316, 9.255], [7.09, 7.841, 6.424], [4.789, 2.885, 3.745]], "In": [[1.114, 5.662, 6.991], [4.489, 5.926, 5.332], [10.276, 8.552, 7.092], [0.131, 0.725, 4.943], [7.715, 0.358, 6.497], [5.327, 7.864, 2.109], [0.009, 0.706, 9.425], [2.241, 3.595, 9.253]], "O": [[7.736, 4.347, 3.849], [1.264, 0.142, 3.366], [6.276, 3.152, 9.678], [2.094, 5.713, 8.825], [8.974, 2.453, 0.46], [9.595, 1.239, 7.836], [4.931, 5.951, 1.516], [4.494, 9.067, 0.519], [3.486, 1.967, 4.639], [10.077, 9.656, 8.913], [7.971, 10.773, 10.392], [1.39, 8.431, 7.843], [10.808, 6.722, 0.29], [0.862, 3.538, 7.491], [6.748, 9.372, 1.81], [3.661, 2.815, 7.782], [10.608, 0.628, 0.777], [0.879, 2.888, 4.798], [6.265, 1.077, 7.648], [8.383, 7.754, 10.263], [9.696, 9.048, 1.76], [9.977, 2.951, 2.847], [2.025, 0.372, 9.001], [0.705, 2.635, 10.212], [2.413, 0.177, 1.259], [5.23, 7.88, 6.748], [5.669, 4.614, 6.533], [3.57, 9.06, 8.856], [6.555, 3.626, 1.373], [10.174, 6.175, 2.805], [1.658, 5.965, 3.811], [6.618, 9.909, 4.976], [2.78, 4.845, 5.973], [7.696, 3.206, 6.738], [2.575, 8.826, 5.517], [4.546, 7.639, 4.054], [2.577, 6.661, 0.333], [9.031, 4.09, 8.934], [1.002, 4.216, 1.835], [0.046, 6.927, 5.784], [6.341, 1.84, 4.077], [5.152, 6.363, 9.359], [10.484, 6.726, 8.426], [4.597, 0.784, 10.233], [8.405, 0.607, 2.825], [8.184, 9.172, 7.139], [5.104, 4.649, 3.783], [10.654, 9.486, 5.219], [4.203, 10.651, 6.555], [1.362, 9.123, 10.715], [8.427, 5.362, 0.229], [3.76, 3.902, 10.635], [1.531, 0.865, 6.472], [1.496, 8.25, 2.563], [7.272, 6.792, 2.282], [7.005, 6.703, 5.012], [6.384, 9.206, 9.172], [3.997, 2.255, 2.173], [6.3, 1.015, 1.301], [9.742, 4.521, 5.714], [4.425, 10.418, 3.404], [7.853, 6.382, 7.471], [9.059, 1.48, 5.271]], "Sn": [[9.672, 3.114, 7.282], [6.437, 10.841, 3.139], [9.003, 7.179, 1.376], [7.634, 5.012, 5.811], [8.795, 6.065, 9.23], [8.248, 2.451, 3.675], [5.063, 2.495, 0.465], [0.674, 9.894, 1.662], [6.053, 10.281, 0.015], [1.079, 8.004, 4.488], [0.09, 4.489, 3.836], [5.756, 2.951, 7.711], [1.238, 7.394, 9.663], [2.406, 2.754, 6.137], [1.254, 6.255, 1.794], [4.563, 9.316, 5.184], [2.494, 10.089, 7.336], [3.075, 10.232, 10.438]]}}, "run_times": ["melt and quench on the learned potential PET-MAD-S 1.6 (with VASP's single points, to correct its pressure), 6 runs (99 atoms): 2,284 to 4,109 s each on 16 vCPUs (AMD EPYC, Intel Xeon).", "r²SCAN+rVV10 relaxation in VASP, 6 runs (99 atoms): 671 to 8,209 s each on 16 vCPUs (AMD EPYC, Intel Xeon).", "r²SCAN response to a field in VASP, 4 runs (99 atoms): 2,263 to 2,978 s each on 16 vCPUs (AMD EPYC).", "r²SCAN+rVV10 force constants in VASP, 4 runs (99 atoms): 1,574 to 2,158 s each on 16 vCPUs (AMD EPYC).", "r²SCAN+rVV10 elastic constants in VASP, 6 runs (99 atoms): 2,178 to 3,609 s each on 16 vCPUs (AMD EPYC, Intel Xeon).", "HSE06 levels in VASP, 4 runs (99 atoms): 244 to 431 s each on 16 vCPUs (AMD EPYC).", "r²SCAN optical spectrum in VASP, 4 runs (99 atoms): 1,355 to 2,693 s each on 16 vCPUs (AMD EPYC, Intel Xeon)."]}